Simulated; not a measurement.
{"formula": "KAlW2O8", "space_group": "P-3m1", "property": "refractive index and optical absorption", "method": {"name": "r²SCAN by independent particles, moved to HSE06's gap, without excitons, local fields, phonons or spin–orbit coupling", "program": "dft", "known_error": "In our tests on 54 crystals with direct gaps over 1.2 eV, it missed the refractive index measured below the gap by 3% on average, while Abbe numbers were about a quarter too high, and absorption near the edge was often only half the measured."}, "notes": ["If p, d or f levels of W form a band edge, spin–orbit coupling mixes them, which can brighten a weak or forbidden transition, though not one that parity forbids, and can shrink the spread between polarisations.", "The onsets share the error of HSE06's gap. In our tests on 35 oxides of early transition metals to which it gave over 4 eV, HSE06's gap was always wider than the measured one, mostly an edge of absorption, by 1.0 eV on average.", "The remaining notes are on the crystal's structure and ground state.", "In a wide-gap oxide of Ti, V, Nb, Ta, Mo or W, the gap in r²SCAN is typically 0 to 15% below the measured edge of absorption, by our tests."], "values": {"refractive_index_at_long_wavelengths": 1.78, "electronic_permittivity": 3.18, "refractive_index_at_589_nm": 1.81, "refractive_index_at_589_nm_by_polarisation": {"across c": 1.8, "along c": 1.85}, "birefringence_at_long_wavelengths": 0.047, "birefringence_at_589_nm": 0.05, "abbe_number": 40, "onset_of_direct_absorption_at_1_per_μm_eV": 6.36, "onset_above_band_gap_eV": 0.05, "onset_of_direct_absorption_at_10_per_μm_eV": 6.51, "direct_absorption_at_589_nm_per_μm": 0, "efficiency_of_an_ideal_solar_cell_0.5_μm_thick_by_direct_absorption_percent": 0.0}, "structure": {"cell": {"a": 5.571, "c": 7}, "sites": [["K", "1a", 0, 0, 0], ["Al", "1b", 0, 0, 0.5], ["W", "2d", "1/3", "2/3", 0.2612], ["O", "2d", "1/3", "2/3", 1.0126], ["O", "6i", 0.1576, 0.8424, 0.341]], "relaxed_in": "r²SCAN", "starting_structure": "a calculated one from the Open Quantum Materials Database"}, "ground_state": {"method": "r²SCAN", "program": "dft", "energy_above_hull_meV_per_atom": 11, "magnetic_order": "none"}, "notes_on_the_results": {"notes": ["Every transition is moved up by 1.10 eV, which makes the least direct gap 6.30 eV, as in HSE06. That is also its band gap.", "The transition across r²SCAN's least direct gap, at Γ, is forbidden or nearly so: its Kane energy 2|p|²/m is under 0.01 eV. The first transition at that point whose mean Kane energy is 1 eV or more lies 0.27 eV higher.", "Some polarisation reaches 1 per μm at 6.35 eV, and at 6.44 eV all of them do, a spread of 0.09 eV. By axis, it is first reached at 6.35 eV across c and 6.44 eV along c.", "Up to 13 eV, the mean ε₂, smoothed by 0.1 eV, has 5 peaks, of which the lowest in energy and the most prominent are 5.0 at 6.9 eV, 4.8 at 8.9 eV, 3.9 at 10.4 eV and 3.5 at 12.3 eV."]}, "run_times": {"this_property": ["HSE06 single point with band energies (12 atoms, 36 k-points, bands at 3 k-points): 20 s on 16 vCPUs (AMD EPYC).", "r²SCAN single point with independent-particle optics (12 atoms, 100 k-points, 94 bands, k·p interpolation between the k-points): 49 s on 4 vCPUs (Intel Xeon).", "r²SCAN single point with independent-particle optics (12 atoms, 100 k-points, 1 k-point for the optics, 35 empty bands): 9 s on 4 vCPUs (Intel Xeon).", "Together these used 9.2 vCPU-minutes."]}}